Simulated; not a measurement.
{"formula": "CaTiO3", "space_group": "P2_1/c", "property": "effective masses", "method": {"name": "r²SCAN without spin–orbit coupling or phonons, as the bare bands' conductivity masses, averaged over each edge's carriers at 300 K", "program": "The DFT code and BoltzTraP2 26.3.1"}, "notes": ["A carrier's mass is the harmonic mean over directions.", "The distance to the next band is the least at one k-point, among the states within 0.1 eV of the edge.", "Coordinates of k are in the reciprocal axes of the conventional cell.", "The remaining notes are on the crystal's structure and ground state.", "In a wide-gap oxide of Ti, V, Nb, Ta, Mo or W, the gap in r²SCAN is typically 0 to 15% below the measured edge of absorption, by our tests."], "caution": "Some of these results are doubtful; see the notes after them.", "structure": {"cell": {"a": 6.336, "b": 6.02, "c": 7.877, "beta": 121.11}, "sites": [["Ca", "4e", 0.0985, 0.0967, 0.3451], ["Ti", "4e", 0.4033, 0.6272, 0.6082], ["O", "4e", 0.1033, 0.7375, 0.9935], ["O", "4e", 0.2871, 0.0679, 0.89], ["O", "4e", 0.443, 0.0525, 0.305]], "relaxed_in": "r²SCAN", "starting_structure": "a calculated one from the Open Quantum Materials Database"}, "values": {"electron_mass_mₑ": 4.0, "electron_masses_by_direction_mₑ": {"along b": 2.7, "at 14° from the normal to the ab plane": 4.3, "at 14° from a": 6.9}, "electron_density_of_states_mass_mₑ": 5.5, "effective_density_of_conduction_states_at_300_K_per_cm3": 3.2e+20, "conduction_bottom_at": "near k = (0.02, 0, 0.33)", "distance_to_the_next_conduction_band_eV": 0.0, "hole_mass_mₑ": 4.9, "hole_masses_by_direction_mₑ": {"at 5° from the normal to the bc plane": 3.4, "along b": 5.5, "at 5° from c": 7.8}, "hole_density_of_states_mass_mₑ": 8.3, "effective_density_of_valence_states_at_300_K_per_cm3": 6e+20, "valence_top_at": "near k = (0.21, 0, −0.47)", "distance_to_the_next_valence_band_eV": 0.0}, "ground_state": {"method": "r²SCAN", "program": "dft", "energy_above_hull_meV_per_atom": 93, "magnetic_order": "none"}, "notes_on_the_results": {"notes": ["The remaining notes are on the crystal's structure and ground state.", "The crystal lies 93 meV per atom above another structure of this formula, a measured one (COD 1567488) in space group Pnma."], "on_the_method": {"known_error": "We have no test on bands as narrow as its electrons' and holes', whose masses depend strongly on the functional, and whose real carriers often hop as small polarons."}}, "run_times": {"this_property": ["r²SCAN single point with band energies, 5 runs (20 atoms, 36 k-points): from 10 s (bands at 65 k-points) to 19 s (bands at 320 k-points) on 16 vCPUs (AMD EPYC), summing to 75 s.", "r²SCAN single point with band energies, 2 runs (20 atoms, 36 k-points): 10 s (bands at 2 k-points) and 14 s (bands at 28 k-points) on 4 vCPUs (AMD EPYC).", "BoltzTraP2, band interpolation and Boltzmann transport (20 atoms, 11 bands, 570 irreducible k-points): 42 s on 4 vCPUs (AMD EPYC).", "Together these used 24 vCPU-minutes."]}}